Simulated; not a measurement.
{"formula": "Ba3CrSn2O9", "space_group": "C2/m", "property": "lattice thermal conductivity", "of": {"temperature_K": 600}, "method": {"name": "the phonons' Boltzmann equation with three-phonon, four-phonon and isotope scattering but none by spins, and wave-like tunnelling between branches, on forces from r²SCAN+U", "program": "The DFT code, phono3py 4.13 and FourPhonon 1.3, with our own scripts for the force constants", "known_error": "Our test against measurement left out runs that failed such a check."}, "notes": ["The crystal is taken as perfectly ordered, and any mixing of its elements on one kind of site, as in a solid solution, would usually lower the conductivity, and greatly if their masses differ widely.", "The forces are those of the antiferromagnetic state that was calculated, at 0 K. Heat that the spins carry is left out, and so is their scattering of phonons. That scattering would lower the lattice's part, above all where the spins are disordered. In our test at 300 K, MnF₂, MnO and MnTe, and NiO and Fe₂O₃ with a U, came out at 0.7 to 1.4 times their measured conductivities, but Cr₂O₃ at 3.4 times.", "An element's sites are numbered in the order in which the structure lists them.", "Wavevectors q are in the reciprocal axes of the conventional cell.", "The values leave out spin–orbit coupling.", "The remaining notes are on the crystal's structure and ground state.", "r²SCAN+U can choose the wrong magnetic order, or give one to a crystal that really has none.", "With a U, an order of the d orbitals can distort a crystal far more than it really does."], "caution": "Some of these results are doubtful; see the notes after them.", "structure": {"cell": {"a": 9.989, "b": 5.724, "c": 7.039, "beta": 90.59}, "sites": [["Ba", "2a", 0, 0, 0], ["Ba", "4i", 0.3322, 0, 0.6633], ["Cr", "2c", 0, 0, 0.5], ["Sn", "4i", 0.3335, 0, 0.1722], ["O", "2b", 0, 0.5, 0], ["O", "4e", 0.25, 0.25, 0], ["O", "4i", 0.1665, 0, 0.3399], ["O", "8j", 0.0775, 0.2393, 0.6597]], "relaxed_in": "r²SCAN+U (U = 1 eV on Cr)", "starting_structure": "a calculated one, made by putting other elements into a structure from the Materials Project or the Crystallography Open Database and relaxing it with the learned potential PET-OMat"}, "values": {"conductivity_W_per_m_K": null}, "ground_state": {"method": "r²SCAN+U", "program": "dft", "energy_above_hull_meV_per_atom": 55, "magnetic_order": "antiferromagnetic"}, "notes_on_the_results": {"notes": ["Those differ slightly, which adds to the error of any difference between the runs, and can by itself fail a check.", "The conductivity isn't settled, since the fitted force constants miss the cubic forces by 27.1%, where the limit is 25%. That is a failure of the fit, which in a magnet or a metal can come of the electrons changing their state as the atoms move.", "The solution itself came to 3.15 W/(m K), as a mean over directions. That and the figures below may be far off, and count as no values. The force constants were fitted to the forces in 48 randomly displaced supercells, with Born charges found by perturbation theory with PBEsol+U, on the crystal as relaxed in that, with a U of 2.8 eV on Cr.", "By direction, the solution came to 3.09 W/(m K) along a, 3.20 along b and 3.16 along c.", "The heat capacity is 2.93 MJ/(m³ K). In displacements as large as classical thermal motion's, the cubic forces are 23% of the harmonic ones. The strongest bonds set that figure, which says little of a loosely held atom. Over all the modes, most of which carry little heat, the phonons' widths are on average 5.5% of their frequencies. Four-phonon collisions make 8% of the scattering of those that carry the heat.", "Half of the heat is carried by phonons below 68 cm⁻¹, and nine tenths below 240, in a spectrum that reaches 759. Half is carried by free paths of over 15 nm, in modes that hold 0.61% of the heat capacity. Half is carried by phonons that are faster than 3.1 km/s, and half by those that live longer than 4.6 ps. These medians follow whichever modes still carry the heat, so more scattering can raise them.", "By frequency, in steps of 50 cm⁻¹ from zero, the shares of the heat are 31, 36, 6, 12, 6, 3 and 2%, with 4% above 350. By branch, counted from the lowest at each wavevector, the first 6 carry 17, 24, 26, 2, 1 and 1%, and the other 39 together 31%.", "These are the 8 modes with the largest shares of the heat on this mesh of 490 wavevectors, each with its number of equivalent wavevectors, its frequency, speed and lifetime, and their joint share: branch 3 at q = (0, 0, 1/7), ×2, 45 cm⁻¹, 6.4 km/s, 20 ps, 4.7%; branch 3 at q = (1/5, 0, 0), ×2, 42 cm⁻¹, 6.2 km/s, 17 ps, 3.6%; branch 3 at q = (0, 1/7, 0), ×2, 54 cm⁻¹, 6.2 km/s, 11 ps, 3.1%; branch 3 at q = (1/5, 1/7, 0), ×4, 67 cm⁻¹, 5.8 km/s, 6.3 ps, 2.5%; branch 2 at q = (0, 1/7, 0), ×2, 32 cm⁻¹, 3.8 km/s, 21 ps, 2.3%; branch 3 at q = (0, 1/7, 1/7), ×4, 68 cm⁻¹, 5.7 km/s, 5.5 ps, 2.1%; branch 2 at q = (0, 1/7, 1/7), ×4, 41 cm⁻¹, 3.6 km/s, 13 ps, 2.0%; branch 3 at q = (1/5, 1/7, −1/7), ×4, 78 cm⁻¹, 5.3 km/s, 6.1 ps, 1.8%. The modes nearest Γ also stand for the longer waves that the mesh misses, so their shares, and those of the lowest frequencies, depend on the mesh.", "It would be 7% higher without four-phonon scattering, the same with one isotope of each element, and the same by relaxation times. Tunnelling between modes gives 24% of it, or 0.74 W/(m K), which is left out of the shares of the heat above. Our own correction for the longest sound waves, which phono3py's mesh samples poorly, gives 12% of the conductivity. In grains of 100 nm, whose walls scatter every phonon, it is 2.64 W/(m K), or 84% as much. That includes 0.75 W/(m K) of tunnelling, which was calculated again with the walls' scattering added to the modes' widths. Of the heat in those grains, tunnelling aside, half is carried below 82 cm⁻¹ and nine tenths below 261, and the lowest three branches carry 57%. With tunnelling, the conductivity within such a grain is 2.60 W/(m K) along a, 2.73 along b and 2.59 along c. Tunnelling isn't calculated again for the mean values without four-phonon scattering and with one isotope of each element, but is held at 0.74 W/(m K).", "By the fitted force constants, the lowest optical mode at Γ is 104 cm⁻¹, moving the atoms mostly along c, with 93% of its kinetic energy on Ba (77% on Ba1 and 16% on Ba2); and the lowest mode of the waves that double the cell, at q = (0, 0, 1/2), is 70 cm⁻¹, moving the atoms mostly along a, with 66% of its kinetic energy on Ba (42% on Ba1 and 23% on Ba2), 24% on Sn and 11% on O. A mode can be low because its atoms are heavy, so these shares needn't show which atom is held most loosely.", "At 600 K its phonons are strongly damped. Heat then also shifts their frequencies, which is left out, and can change the value by a third or more.", "A separate calculation of its harmonic spectrum, by frozen waves, found no imaginary mode at its own wavevectors.", "The remaining notes are on the crystal's structure and ground state.", "The crystal's relaxation began in space group P-3m1 with 15 atoms in the primitive cell, and didn't keep that symmetry.", "In our tests on oxides of tetravalent or pentavalent Cr, so narrow a gap in r²SCAN with a U was typically a quarter of HSE06's. So it may be several times too narrow, though the only one that we could set against measurement was too wide."]}, "run_times": {"this_property": ["Drawing of randomly displaced supercells: 2 s on 4 vCPUs (AMD EPYC).", "r²SCAN+U single point, 50 runs (spin-polarised): from 63 s (120 atoms, 4 k-points) to 12 min (150 atoms, 6 k-points) on 16 vCPUs, summing to 3.9 h.", "r²SCAN+U single point, with its SCF unconverged, 2 runs (150 atoms, 4 k-points, spin-polarised): 25 to 27 min each on 16 vCPUs (AMD EPYC).", "r²SCAN+U single point, 2 runs (150 atoms, 4 k-points, spin-polarised): 30 to 50 min each on 32 vCPUs (AMD EPYC).", "PBEsol+U single point, 2 runs (30 atoms, 24 k-points, spin-polarised): 17 to 29 s each on 4 vCPUs (AMD EPYC).", "PBEsol+U single point, 2 runs (30 atoms, spin-polarised): 21 s (96 k-points) and 28 s (128 k-points) on 16 vCPUs (AMD EPYC).", "PBEsol+U search for the lowest filling of the orbitals (30 atoms, 8 k-points, spin-polarised, light settings): 1.8 min on 4 vCPUs (AMD EPYC).", "PBEsol+U relaxation (30 atoms, 48 k-points, spin-polarised, 6 steps): 28 s on 16 vCPUs (AMD EPYC).", "PBEsol+U single point with band energies, 2 runs (30 atoms, 96 k-points, spin-polarised): 21 s (bands at 21 k-points) and 61 s (bands at 119 k-points) on 16 vCPUs (AMD EPYC).", "PBEsol+U DFPT permittivity and Born charges with their ground state (30 atoms, 96 k-points, further k-points of its own for the field's response, spin-polarised): 5.8 min on 16 vCPUs (AMD EPYC).", "phono3py and FourPhonon, phonon Boltzmann transport with three-phonon scattering and randomly sampled four-phonon processes, after a fit of force constants to given forces (15 atoms, 490 three-phonon q-points): 5.0 min on 16 vCPUs (AMD EPYC).", "Together these used 123 vCPU-hours."]}}